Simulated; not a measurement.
{"material": "Ga(010) on MgF₂(110) (rutile structure)", "family": "metal films on oxides and halides", "design": {"metal": "Ga(010)", "substrate": "MgF2(110)"}, "interface": "Ga(010) on MgF₂(110) (rutile structure)", "metal_structure": "α-gallium", "model": "A clean film on a clean face, at 0 K. It is strained to a common cell with at least six of its atoms to a layer, and never to a smaller one or a multiple of that, even where the two lattices match, so it usually meets the face at many different sites. The work of adhesion is the work to part them, or twice the metal's surface energy if that is less. The contact angle follows from it by the Young–Dupré equation.", "method": "r²SCAN+rVV10 with PAW at 450 eV, in the DFT code. The learned potential PET-MAD searched for the face's reconstruction and the film's placing, and DFT relaxed the lowest that it found, with the ceramic's lower half held and the film's outer layers rigid. There is no dipole correction. Each material's crystal and surface energy, and an insulator's band edges, were calculated once beforehand, and aren't among this design's timed runs.", "check_against_measurements": {"summary": "The work of adhesion was compared with published wetting, mostly read at second hand (Harding 1970, Ogino 1973, Li 1992, Gladkikh 2015, and others). Nearly all is of liquid drops, whose works were divided by 0.78, the median ratio of the liquids' measured tensions to the calculated surface energies. On 46 pairs, changes were 0.73 J/m² off, against 0.84 for predicting none, but changes of substrate alone were no better than predicting none, and Fe, Co and Ni on silica came out about 1 J/m² too low. So the least change is supported only for a change of metal. A single contact angle, fitted to all pairs, does better, at 0.60. Pairs that reacted in the laboratory were left out, though some are allowed here, such as Ti on MgO. The angle was not scored, and the height and the barrier are unchecked. Three pairs that were found later, on Y₂O₃ and BaTiO₃, were missed by 0.4 to 0.6 J/m², and leave those figures nearly as they are. Only 16 of the listed crystals were compared, so the rest are unchecked, as are films of Sb, Bi and compounds.", "properties": {"work of adhesion": {"bar": "missed, with an error in a change of 0.73 J/m² where at most 0.45 was allowed, and 73% of signs right where 80% were needed", "least_change_taken_as_resolved": "0.8 J/m²"}}, "failed": {"a work of adhesion's change between two substrates": "an error in a change of 0.68 J/m², against a bar of 0.45 and 0.60 for predicting no change"}}, "caution": "Some of these results are doubtful; see the notes after them.", "work_of_adhesion_J_per_m2": 0.4, "work_to_part_J_per_m2": 0.4, "work_to_part_before_sides_relax_J_per_m2": 0.64, "work_to_part_by_PET_MAD_J_per_m2": 0.3, "contact_angle_degrees": 134, "metal_surface_energy_J_per_m2": 1.32, "ceramic_surface_energy_mean_of_both_faces_J_per_m2": 0.91, "first_layer_above_highest_ceramic_atom_angstrom": 1.94, "first_layer_to_nearest_ceramic_atom": {"Ga–F": {"least_angstrom": 2.21, "mean_angstrom": 2.83}, "Ga–Mg": {"least_angstrom": 3.12, "mean_angstrom": 3.48}}, "in_the_top_angstrom_of_a_cell_of_the_bare_face": "1 F", "area_angstrom2": 118.7, "film_principal_strains": [0.0148, -0.0268], "angle_as_laid_between_film_shortest_in_plane_bond_and_face_shortest_repeat_degrees": 55.3, "k_mesh": [3, 2, 1], "electron_barrier_with_HSE06_edges_eV": 3.04, "ceramic_HSE06_gap_on_its_mesh_eV": 9.54, "barrier_range_over_the_middle_atoms_eV": 0.74, "barrier_definition": "The bulk's HSE06 conduction edge, lined up on the electrostatic potential at the slab's middle atoms, less the slab's r²SCAN+rVV10 Fermi level. The range is the span of those atoms' line-ups. That span is between single sites of a thin, relaxed slab, and isn't the mean's error. In 173 test designs the innermost atoms alone moved the mean by at most about 0.25 eV.", "bulk_HSE06_and_r2SCAN_edges_seconds_on_16_CPUs": 7, "crystals": ["Ga is indexed in Cmce, with a = 4.461 Å, b = 7.564 Å, c = 4.491 Å, as DFT relaxed it."], "structure_relaxed_by_PET_MAD": {"cell_angstrom": [[0.0, 9.115, 0.0], [-13.023, 0.0, 0.0], [0.0, 0.0, 31.237]], "elements": ["F", "F", "F", "F", "F", "F", "Mg", "Mg", "Mg", "Mg", "Mg", "Mg", "Mg", "Mg", "Mg", "Mg", "Mg", "Mg", "F", "F", "F", "F", "F", "F", "F", "F", "F", "F", "F", "F", "F", "F", "F", "F", "F", "F", "F", "F", "F", "F", "F", "F", "Mg", "Mg", "Mg", "Mg", "Mg", "Mg", "Mg", "Mg", "Mg", "Mg", "Mg", "Mg", "F", "F", "F", "F", "F", "F", "F", "F", "F", "F", "F", "F", "F", "F", "F", "F", "F", "F", "F", "F", "F", "F", "F", "F", "Mg", "Mg", "Mg", "Mg", "Mg", "Mg", "Mg", "Mg", "Mg", "Mg", "Mg", "Mg", "F", "F", "F", "F", "F", "F", "F", "F", "F", "F", "F", "F", "F", "F", "F", "F", "F", "F", "Ga", "Ga", "Ga", "Ga", "Ga", "Ga", "Ga", "Ga", "Ga", "Ga", "Ga", "Ga", "Ga", "Ga", "Ga", "Ga", "Ga", "Ga", "Ga", "Ga", "Ga", "Ga", "Ga", "Ga", "Ga", "Ga", "Ga", "Ga", "Ga", "Ga", "Ga", "Ga", "Ga", "Ga", "Ga", "Ga", "Ga", "Ga", "Ga", "Ga", "Ga", "Ga", "Ga", "Ga", "Ga", "Ga", "Ga", "Ga", "Ga", "Ga", "Ga", "Ga", "Ga", "Ga", "Ga", "Ga", "Ga", "Ga", "Ga", "Ga", "Ga", "Ga", "Ga", "Ga", "Ga", "Ga", "Ga", "Ga", "Ga", "Ga", "Ga", "Ga"], "positions_angstrom": [[-3.255, 9.11, 5.5], [-9.766, 9.11, 5.5], [-3.255, 3.034, 5.5], [-9.766, 3.034, 5.5], [-3.255, 6.072, 5.5], [-9.766, 6.072, 5.5], [-3.253, 1.515, 6.635], [-9.764, 1.515, 6.635], [-3.253, 4.553, 6.635], [-9.764, 4.553, 6.635], [-3.253, 7.592, 6.635], [-9.764, 7.592, 6.635], [-13.02, 9.112, 6.85], [-6.509, 9.112, 6.85], [-13.02, 3.035, 6.85], [-6.509, 3.035, 6.85], [-13.02, 6.073, 6.85], [-6.509, 6.073, 6.85], [-5.281, 1.516, 6.673], [-11.793, 1.516, 6.673], [-5.281, 4.554, 6.673], [-11.793, 4.554, 6.673], [-5.281, 7.592, 6.673], [-11.793, 7.592, 6.673], [-1.224, 1.516, 6.669], [-7.736, 1.516, 6.669], [-1.224, 4.554, 6.669], [-7.736, 4.554, 6.669], [-1.224, 7.592, 6.669], [-7.736, 7.592, 6.669], [-3.253, 9.112, 8.052], [-9.764, 9.112, 8.052], [-3.253, 3.036, 8.052], [-9.764, 3.036, 8.052], [-3.253, 6.074, 8.052], [-9.764, 6.074, 8.052], [-13.022, 9.114, 8.766], [-6.511, 9.114, 8.766], [-13.022, 3.038, 8.766], [-6.511, 3.038, 8.766], [-13.022, 6.076, 8.766], [-6.511, 6.076, 8.766], [0.0, 1.519, 10.04], [-6.511, 1.519, 10.04], [0.0, 4.557, 10.04], [-6.511, 4.557, 10.04], [0.0, 7.596, 10.04], [-6.511, 7.596, 10.04], [-3.256, 0.0, 10.04], [-9.767, 0.0, 10.04], [-3.256, 3.038, 10.04], [-9.767, 3.038, 10.04], [-3.256, 6.076, 10.04], [-9.767, 6.076, 10.04], [-1.971, 1.519, 10.04], [-8.483, 1.519, 10.04], [-1.971, 4.557, 10.04], [-8.483, 4.557, 10.04], [-1.971, 7.596, 10.04], [-8.483, 7.596, 10.04], [-4.54, 1.519, 10.04], [-11.052, 1.519, 10.04], [-4.54, 4.557, 10.04], [-11.052, 4.557, 10.04], [-4.54, 7.596, 10.04], [-11.052, 7.596, 10.04], [-13.008, 9.109, 11.325], [-6.514, 9.1, 11.35], [-13.037, 3.05, 11.35], [-6.495, 3.045, 11.324], [-13.016, 6.074, 11.355], [-6.506, 6.077, 11.357], [-3.292, 9.09, 12.061], [-9.775, 9.106, 11.999], [-3.264, 3.047, 12.001], [-9.789, 3.064, 12.067], [-3.285, 6.104, 12.075], [-9.781, 6.06, 12.05], [-3.26, 1.527, 13.309], [-9.774, 1.505, 13.3], [-3.264, 4.552, 13.326], [-9.779, 4.56, 13.397], [-3.279, 7.615, 13.42], [-9.773, 7.608, 13.326], [-12.996, 9.122, 13.252], [-6.563, 9.122, 13.303], [-13.077, 3.04, 13.308], [-6.477, 3.032, 13.248], [-13.031, 6.095, 13.312], [-6.542, 6.062, 13.309], [-5.251, 1.485, 13.31], [-11.761, 1.557, 13.302], [-5.258, 4.571, 13.371], [-11.775, 4.544, 13.449], [-5.282, 7.596, 13.514], [-11.765, 7.597, 13.37], [-1.272, 1.474, 13.298], [-7.786, 1.567, 13.276], [-1.273, 4.597, 13.38], [-7.786, 4.512, 13.359], [-1.284, 7.629, 13.329], [-7.783, 7.579, 13.366], [-3.24, 9.184, 14.674], [-9.743, 9.122, 14.509], [-3.234, 3.041, 14.502], [-9.734, 2.974, 14.696], [-3.272, 6.023, 14.665], [-9.742, 6.122, 14.599], [-11.84, 9.81, 16.344], [-11.733, 14.456, 16.717], [-16.082, 10.106, 16.796], [-15.932, 14.78, 16.809], [-20.329, 9.895, 16.34], [-20.192, 14.479, 16.455], [-13.817, 11.605, 16.322], [-13.649, 16.136, 16.367], [-18.301, 11.636, 16.318], [-18.25, 15.979, 17.345], [-22.587, 11.382, 16.725], [-22.506, 15.853, 16.905], [-11.786, 7.674, 18.13], [-11.798, 12.058, 18.066], [-15.97, 7.884, 18.192], [-15.979, 12.357, 18.096], [-20.476, 7.85, 18.162], [-20.373, 12.099, 18.05], [-13.815, 9.402, 18.087], [-13.821, 13.813, 18.138], [-18.336, 9.467, 18.102], [-18.23, 13.568, 18.23], [-22.713, 9.194, 18.123], [-22.533, 13.618, 18.18], [-13.883, 10.026, 20.531], [-13.883, 14.584, 20.531], [-18.224, 10.026, 20.531], [-18.224, 14.584, 20.531], [-22.565, 10.026, 20.531], [-22.565, 14.584, 20.531], [-11.713, 11.53, 20.531], [-11.713, 16.087, 20.531], [-16.054, 11.53, 20.531], [-16.054, 16.087, 20.531], [-20.395, 11.53, 20.531], [-20.395, 16.087, 20.531], [-13.883, 7.748, 21.956], [-13.883, 12.305, 21.956], [-18.224, 7.748, 21.956], [-18.224, 12.305, 21.956], [-22.565, 7.748, 21.956], [-22.565, 12.305, 21.956], [-11.713, 9.251, 21.956], [-11.713, 13.809, 21.956], [-16.054, 9.251, 21.956], [-16.054, 13.809, 21.956], [-20.395, 9.251, 21.956], [-20.395, 13.809, 21.956], [-11.713, 10.026, 24.312], [-11.713, 14.584, 24.312], [-16.054, 10.026, 24.312], [-16.054, 14.584, 24.312], [-20.395, 10.026, 24.312], [-20.395, 14.584, 24.312], [-13.883, 11.53, 24.312], [-13.883, 16.087, 24.312], [-18.224, 11.53, 24.312], [-18.224, 16.087, 24.312], [-22.565, 11.53, 24.312], [-22.565, 16.087, 24.312], [-11.713, 7.748, 25.737], [-11.713, 12.305, 25.737], [-16.054, 7.748, 25.737], [-16.054, 12.305, 25.737], [-20.395, 7.748, 25.737], [-20.395, 12.305, 25.737], [-13.883, 9.251, 25.737], [-13.883, 13.809, 25.737], [-18.224, 9.251, 25.737], [-18.224, 13.809, 25.737], [-22.565, 9.251, 25.737], [-22.565, 13.809, 25.737]]}, "structure_relaxed_by_DFT": {"cell_angstrom": [[0.0, 9.115, 0.0], [-13.023, 0.0, 0.0], [0.0, 0.0, 31.237]], "elements": ["F", "F", "F", "F", "F", "F", "Mg", "Mg", "Mg", "Mg", "Mg", "Mg", "Mg", "Mg", "Mg", "Mg", "Mg", "Mg", "F", "F", "F", "F", "F", "F", "F", "F", "F", "F", "F", "F", "F", "F", "F", "F", "F", "F", "F", "F", "F", "F", "F", "F", "Mg", "Mg", "Mg", "Mg", "Mg", "Mg", "Mg", "Mg", "Mg", "Mg", "Mg", "Mg", "F", "F", "F", "F", "F", "F", "F", "F", "F", "F", "F", "F", "F", "F", "F", "F", "F", "F", "F", "F", "F", "F", "F", "F", "Mg", "Mg", "Mg", "Mg", "Mg", "Mg", "Mg", "Mg", "Mg", "Mg", "Mg", "Mg", "F", "F", "F", "F", "F", "F", "F", "F", "F", "F", "F", "F", "F", "F", "F", "F", "F", "F", "Ga", "Ga", "Ga", "Ga", "Ga", "Ga", "Ga", "Ga", "Ga", "Ga", "Ga", "Ga", "Ga", "Ga", "Ga", "Ga", "Ga", "Ga", "Ga", "Ga", "Ga", "Ga", "Ga", "Ga", "Ga", "Ga", "Ga", "Ga", "Ga", "Ga", "Ga", "Ga", "Ga", "Ga", "Ga", "Ga", "Ga", "Ga", "Ga", "Ga", "Ga", "Ga", "Ga", "Ga", "Ga", "Ga", "Ga", "Ga", "Ga", "Ga", "Ga", "Ga", "Ga", "Ga", "Ga", "Ga", "Ga", "Ga", "Ga", "Ga", "Ga", "Ga", "Ga", "Ga", "Ga", "Ga", "Ga", "Ga", "Ga", "Ga", "Ga", "Ga"], "positions_angstrom": [[-3.255, 9.11, 5.5], [-9.766, 9.11, 5.5], [-3.255, 3.034, 5.5], [-9.766, 3.034, 5.5], [-3.255, 6.072, 5.5], [-9.766, 6.072, 5.5], [-3.253, 1.515, 6.635], [-9.764, 1.515, 6.635], [-3.253, 4.553, 6.635], [-9.764, 4.553, 6.635], [-3.253, 7.592, 6.635], [-9.764, 7.592, 6.635], [-13.02, 9.112, 6.85], [-6.509, 9.112, 6.85], [-13.02, 3.035, 6.85], [-6.509, 3.035, 6.85], [-13.02, 6.073, 6.85], [-6.509, 6.073, 6.85], [-5.281, 1.516, 6.673], [-11.793, 1.516, 6.673], [-5.281, 4.554, 6.673], [-11.793, 4.554, 6.673], [-5.281, 7.592, 6.673], [-11.793, 7.592, 6.673], [-1.224, 1.516, 6.669], [-7.736, 1.516, 6.669], [-1.224, 4.554, 6.669], [-7.736, 4.554, 6.669], [-1.224, 7.592, 6.669], [-7.736, 7.592, 6.669], [-3.253, 9.112, 8.052], [-9.764, 9.112, 8.052], [-3.253, 3.036, 8.052], [-9.764, 3.036, 8.052], [-3.253, 6.074, 8.052], [-9.764, 6.074, 8.052], [-13.022, 9.114, 8.766], [-6.511, 9.114, 8.766], [-13.022, 3.038, 8.766], [-6.511, 3.038, 8.766], [-13.022, 6.076, 8.766], [-6.511, 6.076, 8.766], [0.0, 1.519, 10.04], [-6.511, 1.519, 10.04], [0.0, 4.557, 10.04], [-6.511, 4.557, 10.04], [0.0, 7.596, 10.04], [-6.511, 7.596, 10.04], [-3.256, 0.0, 10.04], [-9.767, 0.0, 10.04], [-3.256, 3.038, 10.04], [-9.767, 3.038, 10.04], [-3.256, 6.076, 10.04], [-9.767, 6.076, 10.04], [-1.971, 1.519, 10.04], [-8.483, 1.519, 10.04], [-1.971, 4.557, 10.04], [-8.483, 4.557, 10.04], [-1.971, 7.596, 10.04], [-8.483, 7.596, 10.04], [-4.54, 1.519, 10.04], [-11.052, 1.519, 10.04], [-4.54, 4.557, 10.04], [-11.052, 4.557, 10.04], [-4.54, 7.596, 10.04], [-11.052, 7.596, 10.04], [-13.007, 9.108, 11.312], [-6.506, 9.098, 11.329], [-13.038, 3.048, 11.323], [-6.489, 3.044, 11.314], [-13.017, 6.071, 11.331], [-6.501, 6.081, 11.342], [-3.291, 9.082, 12.038], [-9.762, 9.102, 11.983], [-3.258, 3.047, 11.985], [-9.778, 3.057, 12.037], [-3.283, 6.104, 12.056], [-9.768, 6.055, 12.026], [-3.248, 1.52, 13.3], [-9.763, 1.502, 13.293], [-3.255, 4.552, 13.322], [-9.767, 4.548, 13.393], [-3.265, 7.614, 13.427], [-9.761, 7.598, 13.324], [-12.992, 9.116, 13.269], [-6.543, 9.12, 13.297], [-13.061, 3.03, 13.291], [-6.472, 3.024, 13.271], [-13.017, 6.085, 13.303], [-6.535, 6.057, 13.315], [-5.237, 1.481, 13.254], [-11.75, 1.547, 13.241], [-5.247, 4.568, 13.325], [-11.761, 4.532, 13.364], [-5.27, 7.595, 13.494], [-11.752, 7.59, 13.3], [-1.267, 1.477, 13.232], [-7.777, 1.551, 13.226], [-1.264, 4.584, 13.33], [-7.779, 4.508, 13.306], [-1.278, 7.617, 13.277], [-7.768, 7.584, 13.323], [-3.22, 9.185, 14.643], [-9.74, 9.116, 14.497], [-3.23, 3.035, 14.49], [-9.734, 2.966, 14.651], [-3.264, 6.025, 14.65], [-9.723, 6.11, 14.575], [-11.862, 9.744, 16.276], [-11.729, 14.392, 16.581], [-16.078, 10.166, 16.805], [-15.873, 14.861, 16.808], [-20.351, 9.911, 16.302], [-20.167, 14.488, 16.39], [-13.808, 11.579, 16.264], [-13.599, 16.121, 16.281], [-18.348, 11.65, 16.258], [-18.221, 15.968, 17.421], [-22.608, 11.311, 16.721], [-22.495, 15.75, 16.977], [-11.818, 7.611, 18.106], [-11.833, 12.023, 18.047], [-15.993, 7.968, 18.19], [-15.976, 12.436, 18.086], [-20.474, 7.865, 18.12], [-20.408, 12.129, 18.038], [-13.796, 9.402, 18.091], [-13.774, 13.82, 18.125], [-18.343, 9.484, 18.079], [-18.255, 13.544, 18.213], [-22.76, 9.12, 18.13], [-22.625, 13.508, 18.2], [-13.884, 10.032, 20.509], [-13.884, 14.589, 20.509], [-18.225, 10.032, 20.509], [-18.225, 14.589, 20.509], [-22.566, 10.032, 20.509], [-22.566, 14.589, 20.509], [-11.714, 11.536, 20.509], [-11.714, 16.093, 20.509], [-16.055, 11.536, 20.509], [-16.055, 16.093, 20.509], [-20.396, 11.536, 20.509], [-20.396, 16.093, 20.509], [-13.884, 7.754, 21.934], [-13.884, 12.311, 21.934], [-18.225, 7.754, 21.934], [-18.225, 12.311, 21.934], [-22.566, 7.754, 21.934], [-22.566, 12.311, 21.934], [-11.714, 9.257, 21.934], [-11.714, 13.814, 21.934], [-16.055, 9.257, 21.934], [-16.055, 13.814, 21.934], [-20.396, 9.257, 21.934], [-20.396, 13.814, 21.934], [-11.714, 10.032, 24.291], [-11.714, 14.589, 24.291], [-16.055, 10.032, 24.291], [-16.055, 14.589, 24.291], [-20.396, 10.032, 24.291], [-20.396, 14.589, 24.291], [-13.884, 11.536, 24.291], [-13.884, 16.093, 24.291], [-18.225, 11.536, 24.291], [-18.225, 16.093, 24.291], [-22.566, 11.536, 24.291], [-22.566, 16.093, 24.291], [-11.714, 7.754, 25.716], [-11.714, 12.311, 25.716], [-16.055, 7.754, 25.716], [-16.055, 12.311, 25.716], [-20.396, 7.754, 25.716], [-20.396, 12.311, 25.716], [-13.884, 9.257, 25.716], [-13.884, 13.814, 25.716], [-18.225, 9.257, 25.716], [-18.225, 13.814, 25.716], [-22.566, 9.257, 25.716], [-22.566, 13.814, 25.716]]}, "notes_on_the_results": {"warnings": ["Ga(010) is a costly face of α-Ga (1.32 J/m², against 0.75 for (100) by the same method), so it overstates how strongly gallium can hold."]}, "run_times": ["search of a film's placings with PET-MAD (180 atoms): 78 s on 16 vCPUs (AMD EPYC).", "r²SCAN+rVV10 relaxation of a slab, 5 runs (72 to 180 atoms): 57 to 487 s each on 16 vCPUs (AMD EPYC, Intel Xeon).", "r²SCAN+rVV10 levels of a slab (180 atoms): 117 s on 16 vCPUs (AMD EPYC)."]}